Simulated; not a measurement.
{"material": "amorphous SiO₂/largely crystalline HfO₂ with an oxide layer of 75% W and 25% Rb", "family": "dipole layers between amorphous silica and largely crystalline hafnia", "design": {"dopant": "W", "codopant": "Rb", "share": 25}, "added_cations_1e14_per_cm2": {"Rb": 1.81, "W": 5.44}, "method": "Learned potentials made this structure. NEP89 quenched the two films, and PET-MAD relaxed them, and then, with every mass set to 25 u, melted the middle of the stack at 5000 K, held it at 3200 K for 4.5 ps, cooled it to 1400 K in 9 ps and then to 100 K, and relaxed it. r²SCAN at 500 eV (PAW, Γ point, dipole correction) then relaxed it for up to 12 steps, towards 0.12 eV/Å. Atoms tagged 0 stayed where the potentials put them, and those tagged 2 moved as one body. The undoped stacks' and crystalline oxides' values were calculated beforehand in the DFT code, with the same PAW files. A threshold shift is the vacuum step of a blank, which is the same stack with a layer of HfO₂, less this stack's.", "check_against_measurements": "This method missed its check: for six elements, differences between mean shifts were 0.32 V off, where 0.25 was allowed and predicting no change gives 0.44. That supports a large change's direction, and not its size. The other quantities are unchecked. No measured shift was compared for Rb. No measured shift was compared for W.", "limits": "There is no silicon channel, gate metal or fixed charge, and the layer was put at the interface by hand. The potentials have no explicit long-range electrostatics. PET-MAD's energies favour large dipoles more than r²SCAN's do, so it probably exaggerates differences between layers. The slab's free faces can set its gap. The melt's height is fixed by an assumed volume for each oxide, which the added thickness mostly repeats.", "note": "This is one small glass. Its step scatters from glass to glass by 0.6 to 1.2 V, depending on the layer, so only the mean of many is a prediction. A state's shares are as the DFT code divides it among the atoms, and another division would give other shares.", "zero_of_the_shifts": "The blank only adds HfO₂ to HfO₂, which should shift nothing, yet its vacuum step lies 0.26 ± 0.05 V from that of the stack with no layer, for an unknown cause. So the zero of these shifts is unsure by about that much, and those from the blank were mostly more negative than the measured ones.", "threshold_shift_of_all_cells_V": {"mean": -0.943, "standard_error": 0.091, "cells": 125, "mean_from_the_stack_with_no_layer": -0.665}, "r2SCAN": {"vacuum_step_hafnia_less_silica_eV": -0.467, "slab_gap_eV": 3.096, "highest_filled_state_shares": {"O": 0.95, "Si": 0.0, "Hf": 0.05, "Rb": 0.0, "W": 0.0}, "lowest_empty_state_shares": {"O": 0.43, "Si": 0.0, "Hf": 0.03, "Rb": 0.0, "W": 0.55}, "threshold_shift_V": -0.829, "largest_force_left_eV_per_angstrom": 0.456, "dopants": {"Rb": {"effective_coordination_number": 7.91, "oxygen_bond_angstrom": 3.09, "share_of_its_oxygens_on_Si": 0.55, "share_of_its_oxygens_on_Hf": 0.3}, "W": {"effective_coordination_number": 4.19, "oxygen_bond_angstrom": 1.822, "share_of_its_oxygens_on_Si": 0.08, "share_of_its_oxygens_on_Hf": 0.64}}, "Si_O_Si_bridges": 46, "oxygens_on_one_Si": 4, "O_O_bonds": 0}, "structure_from_the_learned_potentials": {"cell_angstrom": [10.5, 10.5, 30.0], "elements": "O O Si O O O O Si O O O Si O O O Si O Si Si O O O O O O O Si O Si Si O O O Si O O Si O Si O Si O O O O Si O O Si O Si O O O O Si O O Si O O Si Si O O Si Si O Si Si O O O O Hf O O O O O O O O O Hf Hf O Hf Hf O O Hf O Hf O O O Hf O Hf Hf O O O O O O Hf Hf O O O Hf Hf O O Hf O Hf O O Hf O O O Hf O O O O Hf Hf O Hf O O O Hf O O O O Hf Hf O Rb O W O O O O O O W O W O O W O O O Rb W O O O W O O", "tags": "100010011000011001001011001001101010111110011001111100111000010011110011221211122212221211122112112121212221221112121211222212211112221121112121111111111111111111111111111", "positions_angstrom": [[6.372, 9.048, 9.731], [10.329, 9.98, 5.291], [3.38, 1.358, 5.994], [6.757, 5.049, 8.188], [2.078, 9.021, 11.961], [6.169, 8.656, 5.49], [4.841, 9.188, 7.673], [3.613, 9.554, 11.698], [2.216, 0.841, 16.395], [3.032, 5.545, 5.065], [8.821, 7.913, 5.367], [7.364, 7.682, 6.034], [7.902, 3.769, 6.219], [8.197, 7.336, 10.326], [3.274, 2.15, 10.345], [0.332, 0.782, 6.109], [10.494, 8.426, 7.399], [4.198, 2.072, 9.0], [10.331, 9.633, 8.488], [9.469, 2.91, 8.215], [9.147, 4.274, 10.523], [4.723, 3.605, 8.815], [5.606, 5.285, 10.603], [5.338, 0.918, 9.208], [10.488, 4.592, 6.511], [1.016, 7.548, 5.1], [10.213, 3.54, 9.53], [3.54, 8.05, 5.728], [9.413, 3.357, 6.654], [5.626, 7.559, 13.216], [7.336, 2.235, 17.68], [0.295, 0.471, 7.712], [0.384, 2.439, 10.514], [10.304, 8.426, 5.769], [4.631, 8.452, 12.288], [1.853, 0.997, 5.673], [0.586, 9.391, 11.416], [7.177, 7.922, 12.734], [3.598, 2.155, 11.965], [5.333, 5.944, 13.008], [10.142, 1.8, 11.849], [9.912, 2.078, 5.787], [6.963, 6.157, 5.73], [6.912, 3.111, 9.984], [0.837, 4.621, 9.009], [3.625, 4.202, 5.832], [1.872, 6.428, 7.231], [0.223, 0.328, 12.002], [7.72, 8.394, 9.146], [3.804, 9.512, 10.083], [6.02, 4.308, 9.385], [0.73, 9.365, 9.799], [3.558, 1.579, 7.601], [3.666, 2.724, 5.142], [4.74, 3.333, 12.175], [5.085, 9.813, 9.142], [3.91, 0.561, 12.268], [4.324, 0.111, 5.527], [2.386, 6.914, 5.747], [5.187, 4.408, 6.199], [7.48, 7.823, 7.633], [8.553, 7.479, 11.934], [4.714, 9.126, 6.072], [2.556, 3.998, 7.055], [9.885, 8.43, 11.922], [7.962, 3.337, 11.182], [5.69, 4.649, 12.124], [2.442, 2.653, 12.962], [6.7, 4.818, 6.576], [1.29, 4.928, 7.467], [9.128, 6.232, 12.849], [8.796, 9.611, 9.001], [6.452, 5.678, 24.87], [1.202, 8.432, 23.11], [3.057, 3.292, 19.601], [1.194, 5.705, 22.918], [1.698, 10.227, 18.683], [8.237, 3.965, 15.774], [2.919, 4.457, 21.298], [4.706, 8.434, 23.098], [4.704, 0.459, 22.913], [6.452, 0.428, 24.866], [7.628, 1.398, 14.96], [2.95, 5.68, 24.864], [9.955, 9.552, 23.407], [8.2, 1.715, 24.503], [1.482, 2.881, 18.308], [8.201, 6.964, 24.5], [1.224, 0.07, 20.647], [2.98, 9.711, 21.3], [10.018, 6.793, 20.258], [4.702, 1.717, 24.496], [4.701, 3.183, 23.107], [4.49, 0.457, 20.781], [7.57, 7.451, 20.785], [9.952, 8.117, 24.934], [6.498, 4.745, 21.118], [8.382, 0.477, 20.61], [6.45, 8.12, 24.922], [1.196, 3.075, 14.491], [4.702, 6.969, 24.491], [0.567, 4.956, 14.415], [6.45, 2.869, 24.931], [4.429, 10.383, 18.812], [1.198, 3.18, 23.107], [9.949, 5.675, 24.87], [8.208, 8.429, 23.109], [7.783, 5.476, 17.067], [9.947, 4.299, 23.4], [9.948, 2.867, 24.927], [2.759, 7.031, 20.928], [10.068, 4.44, 21.323], [8.536, 5.56, 20.775], [2.948, 4.3, 23.4], [9.953, 9.777, 21.33], [2.955, 8.119, 24.921], [1.106, 4.653, 17.209], [9.955, 0.427, 24.879], [0.604, 1.166, 17.784], [2.671, 7.116, 14.063], [2.949, 2.868, 24.927], [2.955, 9.552, 23.396], [8.207, 0.453, 22.922], [4.703, 5.704, 22.914], [9.432, 0.67, 16.833], [1.2, 1.716, 24.499], [2.956, 0.428, 24.864], [7.573, 2.214, 20.414], [2.539, 1.628, 20.613], [6.349, 9.918, 21.114], [6.399, 3.458, 19.397], [6.452, 4.3, 23.401], [8.198, 3.176, 23.107], [1.199, 6.966, 24.498], [10.148, 1.122, 19.624], [8.099, 4.775, 18.949], [8.199, 5.703, 22.918], [1.156, 5.894, 20.8], [4.558, 4.757, 19.321], [1.716, 5.126, 19.031], [1.197, 0.457, 22.918], [5.075, 7.757, 19.789], [6.458, 9.552, 23.396], [4.414, 6.03, 20.835], [8.546, 1.877, 11.525], [7.504, 9.302, 15.826], [2.59, 3.82, 15.931], [4.511, 3.729, 16.377], [6.046, 4.406, 17.302], [10.277, 2.543, 13.25], [9.895, 5.686, 16.718], [4.496, 5.561, 15.702], [4.079, 2.593, 17.737], [5.205, 7.869, 14.749], [3.482, 7.084, 15.571], [7.149, 7.318, 18.042], [9.66, 6.217, 14.704], [3.369, 8.647, 16.674], [7.215, 4.134, 12.376], [8.417, 2.172, 16.264], [2.193, 6.311, 16.59], [7.962, 6.577, 15.315], [4.898, 2.335, 20.205], [2.116, 5.878, 11.634], [3.598, 10.398, 17.171], [0.038, 2.824, 16.209], [4.929, 0.232, 16.162], [10.403, 7.732, 14.79], [6.768, 8.322, 19.514], [7.703, 9.838, 19.017], [5.098, 2.811, 15.091]]}, "structure_after_r2SCAN": {"cell_angstrom": [10.5, 10.5, 30.0], "elements": "O O Si O O O O Si O O O Si O O O Si O Si Si O O O O O O O Si O Si Si O O O Si O O Si O Si O Si O O O O Si O O Si O Si O O O O Si O O Si O O Si Si O O Si Si O Si Si O O O O Hf O O O O O O O O O Hf Hf O Hf Hf O O Hf O Hf O O O Hf O Hf Hf O O O O O O Hf Hf O O O Hf Hf O O Hf O Hf O O Hf O O O Hf O O O O Hf Hf O Hf O O O Hf O O O O Hf Hf O Rb O W O O O O O O W O W O O W O O O Rb W O O O W O O", "tags": "100010011000011001001011001001101010111110011001111100111000010011110011221211122212221211122112112121212221221112121211222212211112221121112121111111111111111111111111111", "positions_angstrom": [[6.395, 9.044, 9.725], [10.329, 9.98, 5.291], [3.38, 1.358, 5.994], [6.757, 5.049, 8.188], [2.12, 9.064, 11.925], [6.169, 8.656, 5.49], [4.841, 9.188, 7.673], [3.667, 9.554, 11.658], [2.365, 1.406, 15.846], [3.032, 5.545, 5.065], [8.821, 7.913, 5.367], [7.364, 7.682, 6.034], [7.902, 3.769, 6.219], [8.296, 7.328, 10.209], [3.311, 2.073, 10.302], [0.332, 0.782, 6.109], [10.494, 8.426, 7.399], [4.24, 2.057, 8.974], [10.331, 9.633, 8.488], [9.469, 2.91, 8.215], [9.124, 4.329, 10.462], [4.723, 3.605, 8.815], [5.642, 5.313, 10.593], [5.411, 0.926, 9.137], [10.488, 4.592, 6.511], [1.016, 7.548, 5.1], [10.215, 3.57, 9.532], [3.54, 8.05, 5.728], [9.413, 3.357, 6.654], [5.712, 7.586, 13.122], [7.796, 2.469, 17.338], [0.295, 0.471, 7.712], [0.433, 2.573, 10.592], [10.304, 8.426, 5.769], [4.702, 8.431, 12.163], [1.853, 0.997, 5.673], [0.628, 9.453, 11.395], [7.249, 7.87, 12.583], [3.708, 2.124, 11.894], [5.346, 5.968, 13.009], [10.248, 1.891, 11.946], [9.912, 2.078, 5.787], [6.963, 6.157, 5.73], [6.927, 3.109, 10.012], [0.841, 4.64, 8.999], [3.625, 4.202, 5.832], [1.872, 6.428, 7.231], [0.32, 0.408, 11.953], [7.743, 8.414, 9.12], [3.823, 9.562, 10.04], [6.032, 4.303, 9.395], [0.752, 9.379, 9.777], [3.558, 1.579, 7.601], [3.666, 2.724, 5.142], [4.826, 3.318, 12.044], [5.123, 9.824, 9.125], [4.028, 0.545, 12.243], [4.324, 0.111, 5.527], [2.386, 6.914, 5.747], [5.187, 4.408, 6.199], [7.48, 7.823, 7.633], [8.64, 7.479, 11.811], [4.714, 9.126, 6.072], [2.556, 3.998, 7.055], [9.855, 8.572, 11.858], [7.995, 3.388, 11.194], [5.724, 4.674, 12.12], [2.563, 2.642, 12.878], [6.7, 4.818, 6.576], [1.29, 4.928, 7.467], [9.321, 6.218, 12.598], [8.789, 9.653, 8.963], [6.876, 5.86, 24.475], [1.626, 8.614, 22.714], [3.423, 3.504, 19.272], [1.618, 5.886, 22.523], [2.128, 10.723, 18.23], [8.572, 4.252, 15.315], [3.36, 4.682, 20.93], [5.13, 8.616, 22.703], [5.128, 0.64, 22.518], [6.876, 0.61, 24.47], [7.735, 1.694, 14.624], [3.374, 5.861, 24.469], [10.379, 9.734, 23.012], [8.624, 1.897, 24.107], [1.78, 3.138, 18.097], [8.625, 7.146, 24.105], [1.638, 0.347, 20.276], [3.366, 9.918, 20.858], [10.424, 7.036, 19.881], [5.126, 1.898, 24.101], [5.125, 3.364, 22.712], [4.889, 0.653, 20.368], [7.912, 7.632, 20.389], [10.376, 8.298, 24.539], [6.892, 4.928, 20.744], [8.759, 0.634, 20.268], [6.874, 8.301, 24.526], [1.547, 3.003, 14.53], [5.126, 7.15, 24.096], [0.795, 4.958, 14.21], [6.874, 3.051, 24.536], [4.782, 10.729, 18.32], [1.622, 3.361, 22.712], [10.373, 5.856, 24.475], [8.632, 8.61, 22.714], [8.072, 5.713, 16.728], [10.371, 4.48, 23.005], [10.372, 3.049, 24.532], [3.207, 7.247, 20.605], [10.494, 4.667, 20.922], [8.963, 5.794, 20.398], [3.372, 4.482, 23.005], [10.391, 9.976, 20.936], [3.379, 8.3, 24.526], [1.355, 4.959, 17.002], [10.379, 0.608, 24.484], [0.802, 1.512, 17.452], [2.941, 7.351, 13.96], [3.373, 3.05, 24.532], [3.379, 9.733, 23.001], [8.631, 0.635, 22.527], [5.127, 5.886, 22.519], [9.801, 0.938, 16.212], [1.624, 1.897, 24.104], [3.38, 0.609, 24.468], [7.95, 2.371, 20.086], [2.974, 1.869, 20.354], [6.742, 10.101, 20.706], [6.834, 3.646, 19.081], [6.876, 4.482, 23.006], [8.622, 3.357, 22.712], [1.623, 7.148, 24.103], [10.459, 1.338, 19.276], [8.477, 5.004, 18.598], [8.623, 5.885, 22.523], [1.573, 6.167, 20.46], [4.928, 4.952, 18.898], [2.173, 5.378, 18.739], [1.621, 0.639, 22.523], [5.42, 8.024, 19.38], [6.882, 9.733, 23.001], [4.833, 6.236, 20.438], [8.649, 1.991, 11.635], [7.823, 9.542, 15.366], [2.824, 4.22, 15.743], [4.771, 4.131, 16.168], [6.433, 4.5, 16.98], [10.456, 2.492, 13.416], [10.142, 5.945, 16.473], [4.681, 6.023, 15.963], [4.319, 2.717, 17.297], [5.424, 8.056, 14.636], [3.627, 7.521, 15.514], [7.465, 7.537, 17.648], [9.942, 6.243, 14.436], [3.467, 9.235, 16.269], [7.255, 4.204, 12.373], [8.706, 2.443, 15.815], [2.291, 6.76, 16.452], [8.256, 6.803, 15.018], [5.285, 2.521, 19.754], [2.164, 5.89, 11.721], [3.852, 11.017, 16.762], [0.254, 3.2, 16.167], [5.124, 0.653, 15.639], [10.77, 7.724, 14.372], [7.13, 8.537, 19.125], [8.116, 10.027, 18.636], [5.28, 3.461, 14.707]]}, "run_times": ["melt and quench of 2 cells with the learned potential PET-MAD, 64 runs (171 atoms): 2,789 to 5,677 s each on 4 vCPUs (AMD EPYC, Intel Xeon).", "r²SCAN relaxation, 128 runs (171 atoms): 146 to 1,477 s each on 16 vCPUs (AMD EPYC, Intel Xeon).", "HSE06 single point, 4 runs (171 atoms): 483 to 1,180 s each on 16 vCPUs (AMD EPYC, Intel Xeon)."]}